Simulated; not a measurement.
{"property": "how strain changes a point defect's energies", "host": "fcc Ir", "formula": "Ir", "defect": "Nb on a site of Ir", "symbol": "Nb_Ir", "method": "Plane-wave PAW DFT, in a supercell of 108 sites with 6×6×6 k-points, Methfessel–Paxton smearing of 0.2 eV and the defect's own symmetry, at 0 K and without vibrations, dispersion or spin–orbit coupling. It started on that site and was rattled and relaxed, and no other site was searched. PBEsol relaxed the atoms to 0.005 eV/Å without strain, and to 0.01 at each strain of the series. r²SCAN and RPBE each moved the atoms again, without strain. Each method has its own lattice and elastic constants, and its cutoff's middle is 390 eV in PBEsol, 570 eV in r²SCAN and 390 eV in RPBE. Each relaxed cell was searched for lower electronic states of that symmetry. A strained one starts from the unstrained structure and magnetic order, so another form may come lower under strain. Dipoles come from the stress less the perfect supercell's, averaged over the defect's own symmetry.", "known_error": "On about 4×4×4 k-points the main method (PBEsol, or RPBE in Fe, Co and Ni) missed 63 measured volumes of solutes and vacancies in elemental metals by just over 25% of their mean size on average, with every clear sign right, which narrowly fails a mark that was set beforehand. It was worst in iron and for both vacancies that were checked, whose contractions came out about twice the measured ones. No compound was checked. The series' departures from straight lines depend on the k-mesh, and are unsure.", "definitions": "Strain and stress are positive in tension. The conventional cell's a lies along x and its b in the plane of x and y, and tensors are listed as xx, yy, zz, yz, xz and xy. The elastic dipole is minus the formation energy's slope in the strain, with the atoms' chemical potentials fixed. The relaxation volume is that energy's slope in the pressure, where 1 Å³ is 6.24 meV/GPa. It's the crystal's change of volume at a fixed number of sites. An atom's listed neighbours are only its nearest, and may leave out bonds that are over about a tenth longer. Under biaxial strain the crystal is a film on the named plane with a free face, and under uniaxial stress a bar along the named direction with free sides, both by linear elasticity.", "notes": [], "host_crystal": {"space_group": "Fm-3m", "a_b_c_Å": {"PBEsol": [3.83, 3.83, 3.83], "r²SCAN": [3.845, 3.845, 3.845], "RPBE": [3.886, 3.886, 3.886]}, "volume_per_atom_Å3": {"PBEsol": 14.05, "r²SCAN": 14.21, "RPBE": 14.67}, "bulk_modulus_GPa": {"PBEsol": 387, "r²SCAN": 378, "RPBE": 332}, "elastic_constants_in_PBEsol_GPa": {"C11": 649, "C12": 257, "C44": 286}}, "structure_in_PBEsol": {"point_group_within_0.04_Å": "m-3m", "in_words": "One Nb has 12 Ir at 2.71 Å, and lies on a site of Ir, which in the perfect crystal has 12 neighbours at a mean 2.71 Å.", "nearest_atoms_Å": ["Nb 0.00 0.00 0.00", "Ir 1.92 1.92 0.00", "Ir 1.92 0.00 1.92", "Ir 1.92 0.00 -1.92", "Ir -1.92 1.92 0.00", "Ir -1.92 -1.92 0.00", "Ir 0.00 -1.92 -1.92", "Ir -1.92 0.00 1.92", "Ir 0.00 1.92 1.92", "Ir 0.00 -1.92 1.92", "Ir 1.92 -1.92 0.00", "Ir -1.92 0.00 -1.92", "Ir 0.00 1.92 -1.92"]}, "Bader_charges_and_volumes_in_PBEsol": "Nb +1.49 e and 10.8 Å³", "elastic_dipole_eV": {"PBEsol": [6.2, 6.2, 6.2, 0.0, 0.0, 0.0], "r²SCAN": [6.7, 6.7, 6.7, 0.0, 0.0, 0.0], "RPBE": [5.7, 5.7, 5.7, 0.0, 0.0, 0.0]}, "relaxation_volume_Å3": {"PBEsol": 2.6, "r²SCAN": 2.8, "RPBE": 2.8}, "slopes_of_the_formation_energy": {"meV_per_%_of_biaxial_strain": {"(1 1 1)": {"PBEsol": -93, "r²SCAN": -99, "RPBE": -86}}, "meV_per_%_of_strain_under_uniaxial_stress": {"[1 0 0]": {"PBEsol": -27, "r²SCAN": -29, "RPBE": -25}}}, "agreement_of_the_methods": "Each of the defect's volumes and slopes has 3 methods. Of the 3 that aren't close to zero, they agree on every sign, and their range is a median 13% of the largest size.", "series_in_PBEsol": {"hydrostatic_pressure": {"volume_change_%": [-1.5, 0.0, 1.5], "pressure_GPa": [6.04, 0.0, -5.57], "defect": {"change_in_formation_energy_meV": [94, 0, -93], "mean_distance_from_Nb_to_its_12_nearest_Ir_Å": [2.696, 2.709, 2.723]}}, "biaxial_strain_on_(1 1 1)": {"strain_%": [-2.0, -1.0, 0.0, 1.0, 2.0], "stress_GPa": [-19.63, -9.21, 0.0, 8.11, 15.22], "volume_change_per_unit_strain": 1.49, "defect": {"change_in_formation_energy_meV": [192, 94, 0, -91, -180], "mean_distance_from_Nb_to_its_12_nearest_Ir_Å": [2.683, 2.696, 2.709, 2.723, 2.736]}}, "uniaxial_stress_along_[1 0 0]": {"strain_%": [-1.0, 0.0, 1.0], "stress_GPa": [-5.1, 0.0, 4.96], "volume_change_per_unit_strain": 0.43, "defect": {"change_in_formation_energy_meV": [26, 0, -28], "mean_distance_from_Nb_to_its_12_nearest_Ir_Å": [2.706, 2.709, 2.713]}}}, "run_times": ["PBEsol relaxation, in the DFT code (108 atoms): 61 s on 32 vCPUs (Intel Xeon).", "PBEsol relaxation and search for lower states of the perfect supercell, in the DFT code (108 atoms): 84 s on 32 vCPUs (AMD EPYC).", "PBEsol relaxation and search for lower states, in the DFT code (108 atoms): 453 s on 32 vCPUs (AMD EPYC).", "PBEsol relaxations and searches for lower states under strain of the perfect supercell, in the DFT code, 3 runs (108 atoms): 140 to 717 s each on 32 vCPUs (AMD EPYC).", "PBEsol relaxations and searches for lower states under strain, in the DFT code, 3 runs (108 atoms): 1,051 to 1,285 s each on 32 vCPUs (AMD EPYC).", "r²SCAN relaxation and search for lower states of the perfect supercell, in the DFT code (108 atoms): 157 s on 32 vCPUs (AMD EPYC).", "r²SCAN relaxation and search for lower states, in the DFT code (108 atoms): 851 s on 32 vCPUs (Intel Xeon).", "RPBE relaxation and search for lower states of the perfect supercell, in the DFT code (108 atoms): 80 s on 32 vCPUs (AMD EPYC).", "RPBE relaxation and search for lower states, in the DFT code (108 atoms): 300 s on 32 vCPUs (AMD EPYC)."]}